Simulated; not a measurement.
{"material": "amorphous SiO₂/largely crystalline HfO₂ with an oxide layer of 75% W and 25% Ge", "family": "dipole layers between amorphous silica and largely crystalline hafnia", "design": {"dopant": "W", "codopant": "Ge", "share": 25}, "added_cations_1e14_per_cm2": {"Ge": 1.81, "W": 5.44}, "method": "Learned potentials made this structure. NEP89 quenched the two films, and PET-MAD relaxed them, and then, with every mass set to 25 u, melted the middle of the stack at 5000 K, held it at 3200 K for 4.5 ps, cooled it to 1400 K in 9 ps and then to 100 K, and relaxed it. r²SCAN at 500 eV (PAW, Γ point, dipole correction) then relaxed it for up to 12 steps, towards 0.12 eV/Å. Atoms tagged 0 stayed where the potentials put them, and those tagged 2 moved as one body. The undoped stacks' and crystalline oxides' values were calculated beforehand in the DFT code, with the same PAW files. A threshold shift is the vacuum step of a blank, which is the same stack with a layer of HfO₂, less this stack's.", "check_against_measurements": "This method missed its check: for six elements, differences between mean shifts were 0.32 V off, where 0.25 was allowed and predicting no change gives 0.44. That supports a large change's direction, and not its size. The other quantities are unchecked. No measured shift was compared for Ge. No measured shift was compared for W.", "limits": "There is no silicon channel, gate metal or fixed charge, and the layer was put at the interface by hand. The potentials have no explicit long-range electrostatics. PET-MAD's energies favour large dipoles more than r²SCAN's do, so it probably exaggerates differences between layers. The slab's free faces can set its gap. The melt's height is fixed by an assumed volume for each oxide, which the added thickness mostly repeats.", "note": "This is one small glass. Its step scatters from glass to glass by 0.6 to 1.2 V, depending on the layer, so only the mean of many is a prediction. A state's shares are as the DFT code divides it among the atoms, and another division would give other shares.", "zero_of_the_shifts": "The blank only adds HfO₂ to HfO₂, which should shift nothing, yet its vacuum step lies 0.26 ± 0.05 V from that of the stack with no layer, for an unknown cause. So the zero of these shifts is unsure by about that much, and those from the blank were mostly more negative than the measured ones.", "threshold_shift_of_all_cells_V": {"mean": -0.291, "standard_error": 0.09, "cells": 120, "mean_from_the_stack_with_no_layer": -0.028}, "r2SCAN": {"vacuum_step_hafnia_less_silica_eV": -1.172, "slab_gap_eV": 3.424, "highest_filled_state_shares": {"O": 0.95, "Si": 0.0, "Hf": 0.05, "W": 0.0, "Ge": 0.0}, "lowest_empty_state_shares": {"O": 0.37, "Si": 0.0, "Hf": 0.07, "W": 0.56, "Ge": 0.0}, "threshold_shift_V": 0.206, "largest_force_left_eV_per_angstrom": 0.113, "dopants": {"Ge": {"effective_coordination_number": 3.95, "oxygen_bond_angstrom": 1.732, "share_of_its_oxygens_on_Si": 0.5, "share_of_its_oxygens_on_Hf": 0.25}, "W": {"effective_coordination_number": 4.25, "oxygen_bond_angstrom": 1.809, "share_of_its_oxygens_on_Si": 0.19, "share_of_its_oxygens_on_Hf": 0.46}}, "Si_O_Si_bridges": 43, "oxygens_on_one_Si": 10, "O_O_bonds": 0}, "HSE06_on_that_structure": {"vacuum_step_hafnia_less_silica_eV": -1.248, "slab_gap_eV": 4.542}, "structure_from_the_learned_potentials": {"cell_angstrom": [10.5, 10.5, 30.0], "elements": "O Si Si Si O O O Si O O O O O O O Si O O Si Si O O Si O O Si O O Si O Si O Si O Si O O O Si O O O O O Si Si O O O Si O O O O Si O O Si O O O O O Si O Si O Si Si Si O O O O Hf O O O Hf Hf O Hf O Hf Hf O O Hf O O O O Hf O O O O Hf Hf O O O Hf O O Hf O O O O Hf O Hf Hf O O Hf Hf Hf O O O O O O O O O Hf O O Hf Hf Hf Hf O O O O Hf O O O O O O O W W O Ge O O O O W O O O O Ge O O O O W O O W O W O O O", "tags": "000101011001010100111011011100010111100000010000100101010111101011000101121212111112222212121112122222221121222112121211212212111121221211222111111111111111111111111111111111", "positions_angstrom": [[7.743, 0.365, 5.433], [9.655, 6.299, 8.051], [7.18, 1.645, 6.308], [8.18, 7.056, 10.752], [1.966, 5.513, 5.635], [2.67, 4.141, 9.531], [10.245, 7.582, 7.266], [2.685, 9.191, 10.115], [2.259, 0.151, 10.695], [6.762, 8.245, 5.238], [7.498, 1.3, 7.886], [10.101, 0.8, 10.512], [8.402, 5.485, 7.401], [6.207, 9.619, 12.396], [0.429, 5.288, 7.973], [9.408, 1.537, 11.786], [3.124, 0.401, 6.659], [3.268, 7.054, 7.397], [0.344, 0.261, 13.93], [1.06, 5.172, 13.451], [6.619, 7.34, 10.41], [9.973, 4.476, 5.681], [5.029, 7.361, 10.685], [4.739, 6.856, 12.201], [5.882, 6.712, 7.226], [9.472, 4.491, 11.71], [8.534, 8.436, 11.552], [7.215, 10.103, 9.979], [1.796, 0.036, 7.529], [5.55, 1.588, 6.108], [4.544, 6.226, 7.984], [1.751, 8.085, 10.868], [3.195, 3.532, 8.076], [9.118, 6.878, 9.455], [1.67, 4.073, 10.804], [8.842, 3.015, 11.454], [0.181, 4.744, 10.632], [1.057, 1.199, 8.424], [6.973, 10.341, 8.435], [4.412, 6.795, 5.099], [4.245, 4.676, 7.601], [9.366, 8.758, 5.247], [4.045, 2.17, 8.184], [1.474, 5.109, 14.998], [7.913, 9.271, 5.827], [8.308, 4.665, 6.004], [7.144, 5.593, 5.2], [2.264, 9.379, 8.574], [2.135, 4.636, 12.288], [2.872, 6.86, 5.819], [5.365, 10.351, 8.077], [4.504, 6.318, 9.583], [7.734, 9.245, 7.476], [4.235, 8.766, 10.387], [6.051, 6.814, 5.614], [1.427, 2.488, 10.896], [7.751, 3.126, 5.978], [7.566, 9.752, 11.519], [10.421, 1.552, 13.059], [8.022, 8.489, 14.731], [1.764, 0.515, 14.632], [1.903, 3.441, 7.064], [8.374, 5.681, 11.602], [0.908, 4.65, 6.541], [0.617, 6.692, 13.033], [4.262, 7.406, 13.641], [0.64, 10.018, 6.558], [0.274, 8.526, 6.067], [4.538, 0.976, 7.226], [1.121, 1.15, 10.078], [1.712, 7.989, 5.429], [8.223, 0.548, 12.198], [8.794, 4.052, 20.968], [2.136, 5.722, 23.08], [9.757, 2.23, 20.732], [10.109, 2.226, 22.873], [8.723, 0.298, 20.635], [2.136, 9.222, 23.083], [4.628, 2.164, 20.833], [4.434, 5.685, 20.882], [6.009, 0.497, 21.243], [9.743, 5.879, 20.55], [0.714, 9.258, 19.234], [3.602, 9.221, 24.48], [6.266, 0.478, 23.378], [7.382, 2.229, 23.081], [4.854, 5.727, 22.896], [6.266, 7.476, 23.379], [0.361, 6.301, 18.876], [4.897, 0.475, 24.853], [10.259, 7.251, 15.926], [7.712, 3.978, 24.897], [9.973, 9.228, 20.813], [0.722, 7.456, 21.196], [0.8, 4.135, 20.985], [7.379, 9.227, 23.083], [6.864, 3.952, 17.518], [3.602, 2.22, 24.48], [8.859, 2.226, 24.461], [10.151, 7.476, 24.828], [7.711, 0.479, 24.896], [10.107, 5.725, 22.873], [3.601, 5.721, 24.478], [4.854, 9.226, 22.897], [8.65, 7.734, 20.502], [2.05, 0.385, 19.482], [2.454, 7.47, 24.897], [0.757, 0.439, 21.239], [2.454, 3.971, 24.896], [4.897, 7.472, 24.854], [1.022, 0.471, 23.361], [8.224, 5.693, 19.2], [1.998, 7.538, 19.479], [1.022, 3.971, 23.358], [7.687, 0.43, 17.364], [2.454, 0.471, 24.901], [7.159, 3.968, 19.529], [8.859, 5.725, 24.461], [0.747, 5.601, 16.84], [5.964, 3.9, 21.266], [10.152, 3.973, 24.829], [6.18, 9.269, 19.311], [10.149, 0.476, 24.829], [4.897, 3.975, 24.854], [5.402, 7.26, 17.423], [4.855, 2.228, 22.897], [3.477, 0.443, 20.954], [5.96, 7.46, 21.192], [4.668, 9.201, 20.743], [3.444, 7.498, 20.979], [2.137, 2.22, 23.082], [6.919, 7.289, 19.265], [1.021, 7.472, 23.358], [8.858, 9.225, 24.461], [7.122, 0.627, 19.385], [7.381, 5.726, 23.081], [3.413, 3.84, 21.097], [2.307, 0.582, 17.396], [7.712, 7.476, 24.895], [6.266, 3.977, 23.379], [10.107, 9.226, 22.873], [0.79, 2.196, 19.45], [3.257, 9.187, 19.19], [5.851, 2.164, 19.263], [3.198, 2.291, 19.245], [9.898, 1.928, 16.941], [10.134, 4.411, 13.194], [2.072, 3.724, 19.596], [8.625, 1.228, 16.056], [9.53, 4.742, 16.78], [7.946, 4.282, 16.272], [3.562, 2.502, 15.827], [2.774, 5.556, 19.594], [4.628, 10.313, 15.92], [2.484, 6.96, 17.291], [5.603, 10.222, 14.108], [6.98, 0.584, 14.741], [4.118, 6.225, 14.76], [7.539, 5.783, 15.372], [5.287, 8.378, 14.41], [1.41, 8.132, 12.578], [9.679, 0.065, 15.062], [5.713, 5.633, 19.395], [1.65, 4.104, 17.893], [4.24, 4.769, 17.159], [8.467, 7.328, 15.892], [4.352, 0.812, 13.607], [8.37, 2.302, 19.278], [3.135, 0.865, 15.846], [8.01, 2.82, 15.284], [4.112, 6.364, 16.633], [2.896, 8.265, 13.49], [7.984, 7.896, 17.509], [0.393, 9.455, 13.003]]}, "structure_after_r2SCAN": {"cell_angstrom": [10.5, 10.5, 30.0], "elements": "O Si Si Si O O O Si O O O O O O O Si O O Si Si O O Si O O Si O O Si O Si O Si O Si O O O Si O O O O O Si Si O O O Si O O O O Si O O Si O O O O O Si O Si O Si Si Si O O O O Hf O O O Hf Hf O Hf O Hf Hf O O Hf O O O O Hf O O O O Hf Hf O O O Hf O O Hf O O O O Hf O Hf Hf O O Hf Hf Hf O O O O O O O O O Hf O O Hf Hf Hf Hf O O O O Hf O O O O O O O W W O Ge O O O O W O O O O Ge O O O O W O O W O W O O O", "tags": "000101011001010100111011011100010111100000010000100101010111101011000101121212111112222212121112122222221121222112121211212212111121221211222111111111111111111111111111111111", "positions_angstrom": [[7.743, 0.365, 5.433], [9.655, 6.299, 8.051], [7.18, 1.645, 6.308], [8.196, 7.036, 10.754], [1.966, 5.513, 5.635], [2.667, 4.134, 9.518], [10.245, 7.582, 7.266], [2.71, 9.181, 10.107], [2.267, 0.13, 10.694], [6.762, 8.245, 5.238], [7.498, 1.3, 7.886], [10.105, 0.777, 10.508], [8.402, 5.485, 7.401], [6.224, 9.545, 12.388], [0.429, 5.288, 7.973], [9.412, 1.508, 11.786], [3.124, 0.401, 6.659], [3.268, 7.054, 7.397], [0.408, 0.209, 13.878], [1.087, 5.136, 13.414], [6.639, 7.327, 10.398], [9.973, 4.476, 5.681], [5.05, 7.358, 10.668], [4.756, 6.806, 12.16], [5.882, 6.712, 7.226], [9.476, 4.462, 11.71], [8.557, 8.418, 11.543], [7.215, 10.09, 9.977], [1.796, 0.036, 7.529], [5.55, 1.588, 6.108], [4.544, 6.226, 7.984], [1.832, 8.033, 10.862], [3.195, 3.532, 8.076], [9.133, 6.868, 9.458], [1.667, 4.05, 10.783], [8.844, 2.986, 11.462], [0.172, 4.707, 10.618], [1.057, 1.199, 8.424], [6.973, 10.341, 8.435], [4.412, 6.795, 5.099], [4.245, 4.676, 7.601], [9.366, 8.758, 5.247], [4.045, 2.17, 8.184], [1.577, 5.049, 14.932], [7.913, 9.271, 5.827], [8.308, 4.665, 6.004], [7.144, 5.593, 5.2], [2.264, 9.379, 8.574], [2.152, 4.62, 12.247], [2.872, 6.86, 5.819], [5.365, 10.351, 8.077], [4.51, 6.318, 9.575], [7.734, 9.245, 7.476], [4.269, 8.771, 10.373], [6.051, 6.814, 5.614], [1.438, 2.466, 10.889], [7.751, 3.126, 5.978], [7.578, 9.725, 11.51], [10.44, 1.509, 13.046], [8.077, 8.382, 14.71], [1.808, 0.486, 14.603], [1.903, 3.441, 7.064], [8.381, 5.657, 11.597], [0.908, 4.65, 6.541], [0.617, 6.648, 12.99], [4.315, 7.267, 13.634], [0.64, 10.018, 6.558], [0.274, 8.526, 6.067], [4.538, 0.976, 7.226], [1.124, 1.128, 10.077], [1.712, 7.989, 5.429], [8.22, 0.523, 12.192], [8.924, 3.844, 20.878], [2.248, 5.515, 22.993], [9.877, 2.009, 20.645], [10.221, 2.02, 22.787], [8.844, 0.073, 20.526], [2.249, 9.016, 22.996], [4.748, 1.97, 20.743], [4.567, 5.487, 20.795], [6.126, 0.303, 21.156], [9.867, 5.679, 20.467], [0.841, 9.055, 19.154], [3.714, 9.014, 24.394], [6.379, 0.271, 23.292], [7.494, 2.022, 22.994], [4.966, 5.52, 22.81], [6.379, 7.269, 23.292], [0.484, 6.13, 18.794], [5.009, 0.268, 24.766], [10.356, 7.124, 15.878], [7.825, 3.771, 24.81], [10.095, 9.014, 20.728], [0.848, 7.249, 21.115], [0.927, 3.95, 20.885], [7.491, 9.021, 22.997], [7.031, 3.73, 17.437], [3.714, 2.014, 24.394], [8.971, 2.019, 24.374], [10.263, 7.27, 24.741], [7.823, 0.272, 24.809], [10.22, 5.518, 22.787], [3.713, 5.514, 24.392], [4.966, 9.02, 22.81], [8.774, 7.525, 20.436], [2.164, 0.182, 19.405], [2.566, 7.264, 24.81], [0.867, 0.233, 21.152], [2.566, 3.764, 24.81], [5.01, 7.266, 24.767], [1.134, 0.264, 23.275], [8.36, 5.494, 19.113], [2.137, 7.347, 19.403], [1.134, 3.764, 23.272], [7.763, 0.267, 17.274], [2.566, 0.264, 24.815], [7.296, 3.767, 19.446], [8.971, 5.518, 24.374], [0.859, 5.473, 16.783], [6.083, 3.7, 21.177], [10.265, 3.766, 24.742], [6.3, 9.066, 19.241], [10.262, 0.269, 24.742], [5.01, 3.768, 24.768], [5.554, 7.08, 17.324], [4.967, 2.021, 22.811], [3.591, 0.254, 20.87], [6.082, 7.254, 21.113], [4.79, 9.01, 20.659], [3.575, 7.304, 20.898], [2.249, 2.013, 22.996], [7.053, 7.092, 19.202], [1.134, 7.265, 23.272], [8.97, 9.019, 24.374], [7.234, 0.425, 19.296], [7.493, 5.52, 22.995], [3.526, 3.64, 21.014], [2.388, 0.386, 17.319], [7.824, 7.269, 24.809], [6.379, 3.77, 23.293], [10.219, 9.019, 22.787], [0.914, 1.998, 19.37], [3.387, 8.997, 19.108], [5.973, 1.966, 19.174], [3.324, 2.107, 19.14], [9.966, 1.778, 16.885], [10.152, 4.383, 13.187], [2.196, 3.531, 19.5], [8.702, 1.092, 15.981], [9.683, 4.556, 16.686], [8.089, 4.132, 16.19], [3.67, 2.366, 15.855], [2.913, 5.361, 19.515], [4.721, 10.166, 15.924], [2.631, 6.785, 17.228], [5.636, 10.094, 14.122], [7.022, 0.482, 14.692], [4.249, 6.031, 14.692], [7.656, 5.658, 15.353], [5.352, 8.238, 14.388], [1.475, 8.06, 12.567], [9.746, -0.075, 14.992], [5.844, 5.44, 19.308], [1.76, 3.931, 17.809], [4.396, 4.585, 17.116], [8.564, 7.216, 15.854], [4.333, 0.649, 13.644], [8.491, 2.09, 19.209], [3.227, 0.736, 15.788], [8.146, 2.691, 15.17], [4.256, 6.17, 16.568], [2.925, 8.099, 13.548], [8.123, 7.764, 17.49], [0.501, 9.43, 12.923]]}, "run_times": ["melt and quench of 2 cells with the learned potential PET-MAD, 64 runs (174 atoms): 2,269 to 6,109 s each on 4 vCPUs (AMD EPYC, Intel Xeon).", "r²SCAN relaxation, 127 runs (174 atoms): 127 to 1,361 s each on 16 vCPUs (AMD EPYC, Intel Xeon).", "HSE06 single point, 4 runs (174 atoms): 421 to 807 s each on 16 vCPUs (AMD EPYC, Intel Xeon)."]}